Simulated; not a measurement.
{"formula": "TaZn2", "space_group": "Fd-3m", "property": "orbital make-up of the electronic states", "method": {"name": "r²SCAN, with Löwdin's projections of the states", "program": "our DFT code", "known_error": "In our tests on 61 crystals, our DFT code and VASP agreed within 0.05 eV on a centre and 1 point on a share nine times in ten, but another choice of orbitals often changes a share by 10 to 60% of itself, and typically moves a centre by 0.1 eV, or by 0.3 for an early metal's d and 0.7 for a metal's p."}, "notes": ["Our DFT code projects the states on free atoms' orbitals, made orthogonal by Löwdin's method, and our own script averages over energy, so counts and shares are approximate.", "A shell's centre is the mean energy of the middle 80% of its filled states, over all its element's atoms, and its marks are the means around their 10% and 90% points. Its count includes its share of the bonds, so a formally empty shell has one too.", "In our tests against measurement (in arXiv:1505.05245 and arXiv:2007.11150), r²SCAN put the d states of Zn and Cd 1.6 to 3.2 eV too high.", "Energies are from the Fermi level, and states are counted down to −17 eV. A shell may have gaps between its marks, so its centre is a mean and needn't be a level. Weight in a distant band can pull a mark far out, and the centre too.", "Densities of states are of both spins, and are converged to about 5%, except beside narrow peaks and in dips. Those at the Fermi level are averaged over about 0.1 eV, so beside a steep edge they take in its tail.", "The rest of the states lies in shells that aren't named, such as most elements' outer s, or in no orbital, as between the atoms. Most metals' empty p shells aren't projected on, so their neighbours' counts and shares take in part of that weight.", "These states are calculated without spin–orbit coupling, which would split Ta 5d."], "structure": {"origin_choice": 2, "cell": {"a": 7.039}, "sites": [["Ta", "8a", 0.125, 0.125, 0.125], ["Zn", "16d", 0.5, 0.5, 0.5]], "relaxed_in": "r²SCAN", "starting_structure": "a calculated one from the Open Quantum Materials Database"}, "values": {"filled_shells": {"Ta 5d": {"electrons_per_atom": 4.6, "centre_eV": -1.68, "lower_mark_eV": -5.6, "upper_mark_eV": -0.5}, "Zn 3d": {"electrons_per_atom": 9.9, "centre_eV": -7.58, "lower_mark_eV": -8.3, "upper_mark_eV": -6.9}}, "states_at_the_fermi_level_per_eV_per_atom": 0.38, "mean_states_per_eV_per_atom_in_ranges_from_the_fermi_level": {"−1.5 to 0 eV": 0.75, "−0.3 to 0 eV": 0.3, "0 to 0.3 eV": 0.47, "0 to 1.5 eV": 0.29}, "shares_at_the_fermi_level_percent": {"Ta 5d": 68, "Zn 3d": 3, "the rest": 30}, "states_at_the_fermi_level_per_eV_per_atom_of_its_element": {"Ta 5d": 0.76, "Zn 3d": 0.016}}, "ground_state": {"method": "r²SCAN", "program": "our DFT code", "energy_above_hull_meV_per_atom": 0, "magnetic_order": "none"}, "notes_on_the_results": {"notes": ["Within 1.5 eV of the Fermi level the density of states, per eV and atom and averaged over about 0.1 eV, is highest (1.48) at −0.70 eV. It stays above half of that from −1.03 to −0.48 eV. Within 1.5 eV of the Fermi level it is lowest (0.093) at +1.05 eV."]}, "run_times": {"this_property": ["Our DFT code, r²SCAN single point with density of states (6 atoms, 9×9×9 k-mesh, 16×16×16 k-mesh for the density of states): 24 s on 4 vCPUs (Intel Xeon)."]}}